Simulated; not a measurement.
{"formula": "ZnAl2Se3S", "space_group": "P1", "property": "elastic stiffness", "method": {"name": "r²SCAN, from the stresses under strains of about 1% with the atoms relaxed, at 0 K", "program": "dft", "known_error": "In our tests of r²SCAN on semiconductors and insulators without moments, the bulk modulus was typically 6% from the measured one (167 crystals), and the shear modulus 4%, mostly too high (57)."}, "notes": ["The constants are the independent ones, in Voigt's notation, with x along a and y in the plane of a and b.", "The first three moduli are a polycrystal's, as Hill's means of Reuss's and Voigt's bounds, and they give the sound speeds and the Debye temperature. The hydrostatic bulk modulus is a single crystal's, in the limit of zero pressure. The minimum conductivity is Cahill's estimate of what vibrations alone would carry in the same solid fully disordered, at high temperature, and isn't the crystal's.", "An elastically stable crystal can still have unstable vibrations.", "The remaining notes are on the crystal's structure and ground state.", "The gap in r²SCAN is typically 20 to 30% too narrow, by our tests."], "structure": {"cell": {"a": 5.504, "b": 5.517, "c": 6.625, "alpha": 114.62, "beta": 113.78, "gamma": 90.62}, "sites": [["Zn", "1a", 0, 0, 0], ["Al", "1a", 0.5109, 0.5101, 0.9999], ["Al", "1a", 0.7537, 0.2659, 0.5098], ["Se", "1a", 0.1349, 0.1237, 0.7368], ["Se", "1a", 0.3843, 0.8765, 0.2668], ["Se", "1a", 0.8911, 0.4033, 0.2669], ["S", "1a", 0.63, 0.6201, 0.7523]], "relaxed_in": "r²SCAN", "starting_structure": "a calculated one from the Open Quantum Materials Database"}, "values": {"bulk_modulus_GPa": 46.5, "shear_modulus_GPa": 28.3, "young_modulus_GPa": 70.7, "poisson_ratio": 0.25, "elastically_stable": true, "elastic_constants_GPa": {"C11": 68.8, "C12": 32.5, "C13": 36.7, "C22": 67.4, "C23": 36.4, "C33": 72.7, "C44": 40.2, "C55": 40.3, "C66": 38.9, "C14": 0.5, "C15": -3.3, "C16": 2.6, "C24": 2.8, "C25": -0.1, "C26": 1.3, "C34": 2.7, "C35": -3.2, "C36": 0.4, "C45": -0.1, "C46": 0.1, "C56": 0.4}, "density_g_per_cm3": 3.94, "hydrostatic_bulk_modulus_GPa": 46.2, "bulk_modulus_bounds_GPa": [46.2, 46.7], "shear_modulus_bounds_GPa": [25.9, 30.8], "universal_anisotropy_index": 0.94, "bulk_over_shear_modulus": 1.64, "young_moduli_along_x_y_z_GPa": [45.9, 45.0, 46.0], "linear_compressibilities_along_x_y_z_per_TPa": [7.67, 7.97, 5.99], "longitudinal_sound_speed_km_per_s": 4.62, "transverse_sound_speed_km_per_s": 2.68, "mean_sound_speed_km_per_s": 2.98, "debye_temperature_K": 310, "minimum_lattice_thermal_conductivity_W_per_m_K": 0.68}, "ground_state": {"method": "r²SCAN", "program": "dft", "energy_above_hull_meV_per_atom": 6, "magnetic_order": "none"}, "run_times": {"this_property": ["r²SCAN relaxation in a fixed cell for the elastic constants, 12 runs (7 atoms, 150 k-points): from 17 s (4 steps) to 26 s (5 steps) on 16 vCPUs (AMD EPYC), summing to 4.4 min."]}}